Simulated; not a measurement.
{"material": "amorphous SiO₂/largely crystalline HfO₂ with an oxide layer of 75% Al and 25% Sr", "family": "dipole layers between amorphous silica and largely crystalline hafnia", "design": {"dopant": "Al", "codopant": "Sr", "share": 25}, "added_cations_1e14_per_cm2": {"Al": 5.44, "Sr": 1.81}, "method": "Learned potentials made this structure. NEP89 quenched the two films, and PET-MAD relaxed them, and then, with every mass set to 25 u, melted the middle of the stack at 5000 K, held it at 3200 K for 4.5 ps, cooled it to 1400 K in 9 ps and then to 100 K, and relaxed it. r²SCAN at 500 eV (PAW, Γ point, dipole correction) then relaxed it for up to 12 steps, towards 0.12 eV/Å. Atoms tagged 0 stayed where the potentials put them, and those tagged 2 moved as one body. The undoped stacks' and crystalline oxides' values were calculated beforehand in the DFT code, with the same PAW files. A threshold shift is the vacuum step of a blank, which is the same stack with a layer of HfO₂, less this stack's.", "check_against_measurements": "This method missed its check: for six elements, differences between mean shifts were 0.32 V off, where 0.25 was allowed and predicting no change gives 0.44. That supports a large change's direction, and not its size. The other quantities are unchecked. Measured with Al alone, in other stacks: +40 mV for each 10¹⁴/cm² (Suarez-Segovia et al., IEEE Electron Device Letters), and +0.12 V for 0.56 nm of its oxide (Zheng et al., IEEE Transactions on Electron Devices, 2022). Measured with Sr alone, in other stacks: the most negative of five caps of unknown dose (Kirsch et al., Applied Physics Letters, 2008), whose shifts were 0.25 to 0.6 V in size (Sivasubramani et al., VLSI Symposium 2007).", "limits": "There is no silicon channel, gate metal or fixed charge, and the layer was put at the interface by hand. The potentials have no explicit long-range electrostatics. PET-MAD's energies favour large dipoles more than r²SCAN's do, so it probably exaggerates differences between layers. The slab's free faces can set its gap. The melt's height is fixed by an assumed volume for each oxide, which the added thickness mostly repeats.", "note": "This is one small glass. Its step scatters from glass to glass by 0.6 to 1.2 V, depending on the layer, so only the mean of many is a prediction. A state's shares are as the DFT code divides it among the atoms, and another division would give other shares.", "zero_of_the_shifts": "The blank only adds HfO₂ to HfO₂, which should shift nothing, yet its vacuum step lies 0.26 ± 0.05 V from that of the stack with no layer, for an unknown cause. So the zero of these shifts is unsure by about that much, and those from the blank were mostly more negative than the measured ones. This layer's mean shift is negative from the blank and positive from the stack with no layer, so the calculation doesn't show which way it moves a threshold.", "threshold_shift_of_all_cells_V": {"mean": -0.218, "standard_error": 0.081, "cells": 128, "mean_from_the_stack_with_no_layer": 0.046}, "r2SCAN": {"vacuum_step_hafnia_less_silica_eV": -1.2, "slab_gap_eV": 3.873, "highest_filled_state_shares": {"O": 0.94, "Si": 0.0, "Hf": 0.02, "Sr": 0.02, "Al": 0.02}, "lowest_empty_state_shares": {"O": 0.4, "Si": 0.0, "Hf": 0.6, "Sr": 0.0, "Al": 0.0}, "threshold_shift_V": 0.426, "largest_force_left_eV_per_angstrom": 0.782, "dopants": {"Al": {"effective_coordination_number": 3.97, "oxygen_bond_angstrom": 1.775, "share_of_its_oxygens_on_Si": 0.29, "share_of_its_oxygens_on_Hf": 0.67}, "Sr": {"effective_coordination_number": 4.71, "oxygen_bond_angstrom": 2.533, "share_of_its_oxygens_on_Si": 0.22, "share_of_its_oxygens_on_Hf": 0.67}}, "Si_O_Si_bridges": 44, "oxygens_on_one_Si": 8, "O_O_bonds": 0}, "structure_from_the_learned_potentials": {"cell_angstrom": [10.5, 10.5, 29.0], "elements": "O O O O O O Si O O O O Si O Si O O O O O O Si Si O O O Si O O Si Si O O Si O O O Si Si O O O Si O Si O Si O O O O O Si Si Si O O Si Si O Si O Si O Si O O O Si O O O Si O O O Hf O O O Hf Hf Hf O O O Hf Hf O O O O O O O O O O O Hf O O Hf O Hf O Hf O O Hf Hf O O Hf O O Hf Hf Hf O O O O O Hf Hf Hf O O O O O O Hf O O O Hf Hf O O Hf Hf O O O O Sr Al Sr O Al O Al O Al Al Al O O O O O O", "tags": "1000110101101101010001000110101111010011010010111001100011011011001000101211222212112122121222211111122121122121211221122221211112122112111222121111111111111111111", "positions_angstrom": [[8.25, 4.573, 14.965], [0.661, 9.747, 8.335], [6.392, 0.08, 6.071], [7.056, 6.276, 7.96], [9.213, 1.562, 11.958], [6.574, 4.472, 9.856], [3.548, 4.322, 8.582], [0.597, 0.836, 13.489], [1.014, 5.761, 5.712], [2.334, 8.511, 10.088], [4.838, 9.331, 10.772], [2.032, 4.522, 6.011], [3.764, 6.945, 11.704], [5.968, 8.629, 9.744], [0.21, 8.219, 6.217], [8.583, 2.064, 9.586], [8.786, 9.761, 7.06], [3.468, 5.285, 9.847], [6.623, 9.384, 8.485], [3.448, 2.837, 9.23], [7.683, 5.137, 8.891], [3.823, 8.057, 10.502], [4.848, 4.446, 7.613], [6.923, 8.059, 6.135], [3.56, 4.6, 5.36], [10.294, 6.14, 9.701], [4.952, 4.453, 11.908], [0.083, 6.417, 8.124], [1.685, 9.922, 9.598], [8.781, 2.547, 8.085], [7.099, 8.078, 10.785], [2.402, 4.703, 12.247], [0.543, 7.643, 14.815], [1.926, 7.411, 15.547], [0.452, 0.403, 5.957], [1.138, 2.552, 11.553], [10.4, 6.648, 6.514], [6.131, 1.59, 6.638], [0.61, 4.85, 10.289], [8.898, 6.68, 12.692], [1.228, 3.154, 5.562], [0.936, 4.151, 11.71], [7.602, 1.926, 7.197], [0.953, 1.858, 6.524], [0.056, 7.39, 10.688], [5.069, 4.354, 6.006], [8.74, 5.794, 9.897], [4.837, 7.507, 9.296], [7.407, 0.037, 10.867], [2.431, 1.623, 7.133], [10.278, 2.245, 7.578], [0.309, 1.196, 11.938], [7.94, 1.531, 10.959], [3.51, 1.493, 8.325], [5.62, 2.829, 5.686], [5.017, 1.381, 7.791], [7.585, 9.24, 11.834], [6.442, 4.01, 11.407], [8.871, 6.285, 6.027], [3.676, 5.343, 11.448], [0.86, 0.128, 10.82], [7.275, 6.494, 6.369], [6.624, 2.38, 11.393], [9.968, 7.726, 12.174], [2.263, 4.556, 7.623], [8.531, 4.134, 7.953], [9.18, 9.15, 12.128], [10.399, 9.663, 6.89], [6.222, 5.468, 5.614], [3.064, 0.186, 9.134], [0.721, 7.859, 13.212], [7.186, 9.444, 6.95], [7.54, 1.166, 20.002], [4.101, 10.301, 23.628], [9.594, 0.074, 17.308], [9.316, 7.733, 19.484], [9.338, 2.654, 21.626], [7.598, 7.861, 23.583], [7.603, 10.303, 23.631], [5.849, 3.902, 23.211], [6.178, 2.379, 18.997], [7.6, 1.243, 22.106], [2.335, 0.863, 15.608], [9.583, 2.395, 18.767], [4.099, 2.608, 23.578], [0.454, 0.583, 15.444], [4.104, 6.488, 22.105], [9.351, 0.124, 21.817], [2.206, 7.803, 18.552], [4.098, 5.051, 23.636], [0.794, 1.078, 20.053], [2.344, 2.648, 21.625], [0.604, 5.048, 23.64], [9.346, 7.902, 21.625], [5.853, 0.125, 21.813], [4.182, 1.88, 19.965], [7.477, 4.436, 12.516], [9.387, 4.583, 17.69], [2.365, 2.247, 19.289], [5.705, 7.759, 18.695], [4.191, 3.949, 15.385], [5.853, 9.153, 23.203], [5.846, 2.651, 21.622], [2.266, 5.826, 19.327], [7.599, 5.053, 23.64], [9.398, 0.404, 19.319], [7.445, 3.966, 19.644], [0.594, 2.606, 23.581], [9.348, 3.903, 23.215], [6.059, 5.822, 19.035], [5.852, 5.372, 21.821], [2.524, 0.3, 18.301], [7.6, 6.491, 22.11], [9.243, 7.571, 17.484], [7.29, 2.503, 17.202], [2.354, 9.15, 23.203], [0.604, 6.485, 22.108], [5.89, 9.45, 19.539], [1.305, 4.036, 19.45], [2.36, 7.897, 21.618], [7.593, 2.61, 23.583], [4.108, 7.859, 23.576], [9.352, 5.376, 21.828], [2.2, 9.482, 19.728], [4.1, 1.239, 22.103], [8.529, 5.854, 16.442], [0.31, 6.313, 19.979], [7.826, 6.429, 19.989], [7.455, 9.036, 15.886], [0.609, 7.856, 23.575], [5.116, 4.046, 18.364], [2.352, 5.37, 21.818], [9.351, 9.154, 23.208], [10.195, 2.36, 15.889], [8.033, 9.286, 19.399], [0.602, 10.297, 23.634], [9.414, 4.146, 19.735], [3.971, 0.275, 16.717], [4.097, 6.027, 20.029], [2.349, 0.122, 21.814], [0.6, 1.238, 22.108], [2.35, 3.902, 23.211], [2.844, 2.853, 17.465], [5.853, 7.9, 21.618], [3.973, 8.869, 16.589], [4.069, 9.489, 20.256], [6.286, 3.082, 14.855], [8.986, 9.071, 16.596], [1.915, 3.468, 14.761], [3.096, 5.739, 17.426], [8.865, 5.092, 13.367], [0.13, 9.228, 19.676], [3.926, 4.176, 17.062], [10.013, 6.454, 15.133], [6.416, 9.787, 14.797], [2.936, 7.508, 16.93], [9.023, 2.825, 17.123], [6.729, 5.825, 17.181], [5.509, 0.452, 18.182], [6.728, 9.414, 13.172], [10.443, 4.376, 12.955], [10.345, 9.065, 15.386], [5.393, 0.591, 15.245]]}, "structure_after_r2SCAN": {"cell_angstrom": [10.5, 10.5, 29.0], "elements": "O O O O O O Si O O O O Si O Si O O O O O O Si Si O O O Si O O Si Si O O Si O O O Si Si O O O Si O Si O Si O O O O O Si Si Si O O Si Si O Si O Si O Si O O O Si O O O Si O O O Hf O O O Hf Hf Hf O O O Hf Hf O O O O O O O O O O O Hf O O Hf O Hf O Hf O O Hf Hf O O Hf O O Hf Hf Hf O O O O O Hf Hf Hf O O O O O O Hf O O O Hf Hf O O Hf Hf O O O O Sr Al Sr O Al O Al O Al Al Al O O O O O O", "tags": "1000110101101101010001000110101111010011010010111001100011011011001000101211222212112122121222211111122121122121211221122221211112122112111222121111111111111111111", "positions_angstrom": [[9.108, 4.702, 14.952], [0.661, 9.747, 8.335], [6.392, 0.08, 6.071], [7.056, 6.276, 7.96], [9.413, 1.532, 11.941], [6.63, 4.469, 9.905], [3.548, 4.322, 8.582], [1.078, 1.142, 13.258], [1.014, 5.761, 5.712], [2.38, 8.436, 9.981], [4.848, 9.34, 10.76], [2.032, 4.522, 6.011], [3.788, 6.951, 11.704], [6.014, 8.642, 9.776], [0.21, 8.219, 6.217], [8.576, 2.036, 9.591], [8.786, 9.761, 7.06], [3.588, 5.303, 9.824], [6.623, 9.384, 8.485], [3.448, 2.837, 9.23], [7.683, 5.137, 8.891], [3.863, 8.047, 10.484], [4.848, 4.446, 7.613], [6.923, 8.059, 6.135], [3.56, 4.6, 5.36], [10.317, 6.196, 9.699], [5.103, 4.547, 11.94], [0.083, 6.417, 8.124], [1.722, 9.867, 9.559], [8.781, 2.547, 8.085], [7.17, 8.143, 10.805], [2.549, 4.6, 12.14], [1.42, 8.102, 14.548], [2.95, 8.14, 14.973], [0.452, 0.403, 5.957], [1.19, 2.57, 11.047], [10.4, 6.648, 6.514], [6.131, 1.59, 6.638], [0.813, 5.005, 10.157], [9.328, 6.83, 13.126], [1.228, 3.154, 5.562], [1.104, 4.12, 11.46], [7.602, 1.926, 7.197], [0.953, 1.858, 6.524], [-0.012, 7.432, 10.72], [5.069, 4.354, 6.006], [8.783, 5.757, 9.904], [4.926, 7.481, 9.333], [7.376, 0.122, 11.093], [2.431, 1.623, 7.133], [10.278, 2.245, 7.578], [0.518, 1.274, 11.765], [8.07, 1.553, 11.042], [3.51, 1.493, 8.325], [5.62, 2.829, 5.686], [5.017, 1.381, 7.791], [7.583, 9.245, 11.963], [6.613, 4.146, 11.494], [8.871, 6.285, 6.027], [3.811, 5.358, 11.412], [0.925, 0.033, 10.8], [7.275, 6.494, 6.369], [6.924, 2.55, 11.637], [10.162, 7.89, 12.25], [2.263, 4.556, 7.623], [8.531, 4.134, 7.953], [9.194, 9.183, 12.216], [10.399, 9.663, 6.89], [6.222, 5.468, 5.614], [3.064, 0.186, 9.134], [1.103, 8.189, 12.939], [7.186, 9.444, 6.95], [8.456, 1.735, 19.616], [5.066, 10.871, 23.234], [10.41, 0.577, 16.944], [10.308, 8.329, 19.102], [10.302, 3.224, 21.232], [8.562, 8.431, 23.188], [8.568, 10.874, 23.236], [6.813, 4.472, 22.816], [7.032, 2.9, 18.641], [8.564, 1.813, 21.711], [3.093, 1.322, 15.28], [10.388, 3.028, 18.297], [5.063, 3.178, 23.183], [1.203, 1.034, 15.207], [5.068, 7.058, 21.71], [10.315, 0.694, 21.422], [3.265, 8.359, 17.966], [5.062, 5.621, 23.242], [1.637, 1.823, 19.665], [3.308, 3.218, 21.231], [1.568, 5.618, 23.246], [10.31, 8.472, 21.231], [6.817, 0.695, 21.419], [5.136, 2.373, 19.632], [7.643, 4.744, 12.55], [10.168, 5.248, 17.352], [3.332, 2.737, 18.937], [6.71, 8.349, 18.328], [5.115, 4.356, 15.001], [6.817, 9.723, 22.808], [6.811, 3.221, 21.228], [3.279, 6.395, 18.829], [8.563, 5.623, 23.246], [10.327, 1.04, 18.922], [8.259, 4.517, 19.321], [1.558, 3.176, 23.187], [10.312, 4.473, 22.821], [7.012, 6.41, 18.653], [6.816, 5.942, 21.426], [3.4, 0.77, 18.014], [8.565, 7.061, 21.716], [10.039, 8.105, 17.149], [8.095, 3.006, 16.89], [3.318, 9.72, 22.809], [1.569, 7.055, 21.714], [6.866, 10.033, 19.183], [2.548, 4.581, 18.758], [3.324, 8.467, 21.224], [8.557, 3.18, 23.189], [5.072, 8.429, 23.182], [10.316, 5.946, 21.434], [3.212, 9.831, 19.332], [5.064, 1.809, 21.709], [9.409, 6.453, 15.98], [1.384, 6.935, 19.568], [8.858, 6.928, 19.586], [8.204, 9.542, 15.572], [1.573, 8.426, 23.181], [6.004, 4.639, 18.076], [3.316, 5.94, 21.424], [10.316, 9.724, 22.814], [11.102, 2.871, 15.615], [9.013, 9.861, 19.097], [1.566, 10.867, 23.24], [10.143, 4.718, 19.336], [4.77, 0.951, 16.404], [5.054, 6.666, 19.621], [3.313, 0.692, 21.42], [1.564, 1.808, 21.713], [3.314, 4.472, 22.816], [4.151, 3.062, 17.057], [6.817, 8.47, 21.224], [5.14, 9.371, 16.01], [5.043, 10.013, 19.916], [7.092, 3.175, 14.589], [9.721, 9.589, 16.267], [2.755, 3.944, 14.646], [4.097, 6.249, 16.887], [9.189, 5.139, 13.234], [1.132, 9.849, 19.271], [4.968, 4.656, 16.669], [11.231, 6.775, 15.1], [6.628, 9.832, 14.914], [3.995, 8.033, 16.34], [9.778, 3.554, 16.613], [7.624, 6.39, 16.799], [6.376, 0.97, 17.836], [6.695, 9.186, 13.278], [10.536, 4.293, 12.609], [11.151, 9.472, 15.142], [6.114, 1.014, 14.976]]}, "run_times": ["melt and quench of 2 cells with the learned potential PET-MAD, 64 runs (163 atoms): 3,071 to 5,896 s each on 4 vCPUs (AMD EPYC, Intel Xeon).", "r²SCAN relaxation, 128 runs (163 atoms): 116 to 960 s each on 16 vCPUs (AMD EPYC, Intel Xeon).", "HSE06 single point, 4 runs (163 atoms): 497 to 855 s each on 16 vCPUs (AMD EPYC, Intel Xeon)."]}